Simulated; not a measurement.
{"property": "adsorption energy", "adsorbate": "Hf(NMe2)4", "adsorbate_name": "tetrakis(dimethylamido)hafnium", "adsorbate_formula": "C8H24HfN4", "surface": "a free monolayer of WS₂", "series": ["Adsorption of compounds of Hf on a free monolayer of WS₂, changing the ligands", "Adsorption of the compounds M(NMe2)4 on a free monolayer of WS₂, changing the central atom M", "Adsorption of Hf(NMe2)4 on layered materials, changing the material"], "definition": "The energy of the slab with one adsorbate, less those of the relaxed clean slab and the free adsorbate, so that a negative one means binding. It has no zero-point, thermal or spin–orbit term.", "method": "Plane-wave PAW DFT, with a dipole correction and Gaussian smearing of 0.01 eV, extrapolated to none. r²SCAN+rVV10 relaxed the slabs at a cutoff of 570 eV with a shifted 2×2 mesh. rev-vdW-DF2, RPBE-D3, HSE06-D3 and ωB97M-V are self-consistent single points on those structures, at 510 eV (570 for ωB97M-V). D3 is the dftd3 library's, with zero damping for RPBE and Becke–Johnson damping for HSE06. The free adsorbate is in a box, at Γ, relaxed from a conformer that the learned potential OrbMol chose. The DFT code's cutoffs are the middle of a smooth edge, and its single points have its search for lower electronic states. The slab's runs have no spin, and that with the adsorbate was tested for a magnetic state.", "slab": "The sheet has the bulk crystal's lattice, and one atom is held so that it can't drift. Its cell has 32 S and 16 W, and one adsorbate on one side, which is 0.72 per nm².", "search": "The learned potential PET-MAD with D3 and another learned potential proposed poses from 240 starts and 48 further moves. DFT took a few steps in 10 trials, and went on to relax 4. The search was for the whole molecule, and didn't look for its reactions, whose products may lie much lower. Starts were put in contact, so a barrier may lie between the gas and a structure here.", "known_errors": "Against 9 measured energies of hydrocarbons, N₂ and CO on graphite or graphene, r²SCAN+rVV10 passed our check. It missed them by 0.01 eV on average (3% of their mean), and changes between like cases by 0.02 eV (7%). The other methods' errors in the energies were 6% in rev-vdW-DF2 and 6% in RPBE-D3. None of those adsorbates had Hf, so this case counts as unchecked. In 76 adsorptions of molecules on silicon and, less often, its oxide and nitride, mostly weak ones, the mean differences from our values corrected to CCSD(T) were 8% (0.05 eV) for r²SCAN+rVV10, 10% for rev-vdW-DF2, 12% for ωB97M-V, 15% for RPBE-D3 and 17% for HSE06-D3. In 70 random cases, two searches that were at least as thorough as this one differed by over 0.05 eV in five (by up to 1.2 eV, or about 50%), and in a sixth only one of them found a minimum with the molecule whole. So a lower structure is missed in a few per cent or more. In 25 cases, 1.3 to 2 times the area moved the energy by 0.02 eV on average (1%), and 0.19 at most. In 27 cases on nine crystalline faces, a slab half as thick again moved it by 0.01 eV on average (1%) and 0.08 at most, but on rutile TiO₂(110) the thickness moved it by up to 0.3 eV (12%).", "adsorption_energy_eV": {"r²SCAN+rVV10": -0.72, "rev-vdW-DF2": -0.67, "RPBE-D3": -0.86, "HSE06-D3": -1.11, "ωB97M-V": -0.87}, "agreement": "The 5 functionals agree on the sign. They span 0.44 eV, or 61% of r²SCAN+rVV10's value.", "log10_of_the_desorption_rate_per_s": {"about": "Only an estimate, which takes the binding energy for the barrier. Its prefactor of 1e16 per second is assumed, and could be off by two or three powers of ten. Each 0.1 eV of error in the energy is about another, and r²SCAN+rVV10 mostly binds too strongly, so the true rate is probably higher, and may lie outside the range. A reaction may come first.", "150 °C": {"r²SCAN+rVV10": 7, "range_over_the_functionals": [3, 8]}, "300 °C": {"r²SCAN+rVV10": 10, "range_over_the_functionals": [6, 10]}}, "in_r²SCAN+rVV10": {"geometry": {"about": "A bond here is a distance within 0.4 Å of the sum of two covalent radii, or 0.3 Å with H.", "binding": "No atom of it is within bonding distance of the surface, and it has no ordinary hydrogen bond.", "pair_that_comes_nearest_to_a_bond_ang": {"adsorbate H to surface S": 2.85}, "height_of_its_lowest_C_over_the_outermost_S_ang": 3.12, "its_most_changed_bonds_free_and_adsorbed_ang": {"Hf–N": [[2.034, 2.046], [2.034, 2.041], [2.035, 2.03], [2.034, 2.031]]}, "largest_move_in_the_slab_but_for_H_ang": {"S": 0.02}, "shortest_distance_to_its_periodic_images_ang": 5.58}, "parts_of_the_energy_eV": {"straining_the_slab": 0.0, "straining_the_adsorbate": 0.1, "between_its_periodic_images_without_the_slab": -0.01, "joining_the_two_in_those_shapes": -0.81}, "rVV10's_term_within_the_whole_eV": -0.65, "bader_charges_e": {"net_on_the_adsorbate's_atoms": 0.03}, "dipole_of_the_free_adsorbate_debye": 0.01, "shift_of_the_vacuum_level_on_adsorption_eV": -0.15, "structure": {"about": "In Å, from the slab's nearest atom, with z along the outward normal.", "cell_ang": [[12.682, 0.0, 0.0], [-6.341, 10.983, 0.0], [0.0, 0.0, 27.0]], "adsorbate": ["Hf 1.56 -0.99 4.15", "C -1.37 -1.12 3.90", "N -0.25 -0.27 3.56", "C -0.67 1.04 3.13", "H -2.02 -0.65 4.66", "H -1.99 -1.35 3.02", "H -1.03 -2.07 4.32", "H -1.39 0.98 2.29", "H 0.18 1.64 2.79", "H -1.18 1.59 3.94", "C 1.98 -1.92 7.10", "N 1.37 -0.98 6.19", "C 0.66 0.06 6.90", "H 1.23 -2.41 7.74", "H 2.50 -2.71 6.56", "H 2.71 -1.44 7.77", "H 0.16 0.73 6.21", "H 1.33 0.66 7.54", "H -0.11 -0.37 7.56", "C 1.12 -3.99 3.16", "N 1.95 -2.91 3.62", "C 3.30 -3.36 3.93", "H 0.14 -3.63 2.84", "H 0.97 -4.76 3.94", "H 1.57 -4.50 2.29", "H 3.90 -2.55 4.35", "H 3.30 -4.18 4.66", "H 3.82 -3.72 3.03", "C 4.38 0.11 3.14", "N 3.05 0.31 3.64", "C 2.88 1.65 4.16", "H 4.48 -0.89 2.69", "H 4.63 0.84 2.35", "H 5.14 0.21 3.92", "H 1.89 1.78 4.61", "H 3.62 1.90 4.93", "H 2.96 2.41 3.36"], "nearest_atoms_of_the_slab": ["S 0.00 0.00 0.00", "S 1.58 -2.73 0.00", "S 3.16 0.00 0.00", "S -1.59 2.75 0.00", "S -0.01 -5.49 0.00", "S 3.16 -5.49 0.01", "S 6.34 0.01 0.01", "S 4.75 2.75 0.01", "S -3.17 0.01 0.01", "S 4.75 -2.74 0.01", "S 1.58 2.75 0.01", "S -1.58 -2.74 0.01", "W 1.58 -4.57 -1.56", "W -1.59 0.92 -1.56"]}}, "orbital_levels_from_the_vacuum_eV": {"about": "A thin slab's edges differ from a thick crystal's, and may be those of either face. An empty level within 1.2 eV of the vacuum is left out.", "r²SCAN+rVV10": {"clean_slab_over_the_whole_zone": {"highest_filled": -5.95, "lowest_empty": -3.98}, "free_adsorbate": {"highest_filled": -4.74}, "clean_slab_on_the_mesh": {"highest_filled": -6.01, "lowest_empty": -3.9}, "with_the_adsorbate_on_the_mesh": {"highest_filled": -4.54, "lowest_empty": -3.75, "shares_of_those_on_the_adsorbate": [0.99, 0.0]}}, "HSE06": {"clean_slab_over_the_whole_zone": {"highest_filled": -6.12, "lowest_empty": -3.79}, "free_adsorbate": {"highest_filled": -5.38}, "clean_slab_on_the_mesh": {"highest_filled": -6.19, "lowest_empty": -3.69}, "with_the_adsorbate_on_the_mesh": {"highest_filled": -5.15, "lowest_empty": -3.61, "shares_of_those_on_the_adsorbate": [1.0, 0.0]}}}, "runs_below": "They are those on the slab with its adsorbate, and any that ran out of memory. The references' had like inputs, and are left out with their warnings. The first steps were stopped after six on purpose, which the DFT code can call a failure.", "run_times": ["run in the DFT code that needed more memory, 3 runs: 73 to 356 s each on 8 vCPUs (AMD EPYC).", "relaxations with a learned potential, and not DFT (85 atoms): 51 s on one shared H100.", "search for poses with the learned potential PET-MAD-S 1.6.0 and D3 (85 atoms): 1,828 s on 16 vCPUs (AMD EPYC).", "r²SCAN+rVV10 first steps from several poses in the DFT code, 3 runs (85 atoms): 406 to 1,054 s each on 8 vCPUs (AMD EPYC).", "r²SCAN+rVV10 relaxation, 3 runs (85 atoms): 246 to 590 s each on 8 vCPUs (AMD EPYC).", "r²SCAN+rVV10 single point, 2 runs (85 atoms): 419 to 432 s each on 16 vCPUs (AMD EPYC).", "rev-vdW-DF2 and RPBE single points (85 atoms): 111 s on 8 vCPUs (Intel Xeon).", "HSE06 single point (85 atoms): 20 s on one H200.", "ωB97M-V single point (85 atoms): 49 s on one H200."]}